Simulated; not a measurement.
{"material": "amorphous SiO₂/largely crystalline HfO₂ with an oxide layer of 50% Tl and 50% Y", "family": "dipole layers between amorphous silica and largely crystalline hafnia", "design": {"dopant": "Y", "codopant": "Tl", "share": 50}, "added_cations_1e14_per_cm2": {"Tl": 3.63, "Y": 3.63}, "method": "Learned potentials made this structure. NEP89 quenched the two films, and PET-MAD relaxed them, and then, with every mass set to 25 u, melted the middle of the stack at 5000 K, held it at 3200 K for 4.5 ps, cooled it to 1400 K in 9 ps and then to 100 K, and relaxed it. r²SCAN at 500 eV (PAW, Γ point, dipole correction) then relaxed it for up to 12 steps, towards 0.12 eV/Å. Atoms tagged 0 stayed where the potentials put them, and those tagged 2 moved as one body. The undoped stacks' and crystalline oxides' values were calculated beforehand in the DFT code, with the same PAW files. A threshold shift is the vacuum step of a blank, which is the same stack with a layer of HfO₂, less this stack's.", "check_against_measurements": "This method missed its check: for six elements, differences between mean shifts were 0.32 V off, where 0.25 was allowed and predicting no change gives 0.44. That supports a large change's direction, and not its size. The other quantities are unchecked. No measured shift was compared for Tl. Measured with Y alone, in other stacks: −0.14 V for 0.1 nm of its oxide, and −0.22 V for 0.7 nm (Zheng et al., IEEE Transactions on Electron Devices, 2022).", "limits": "There is no silicon channel, gate metal or fixed charge, and the layer was put at the interface by hand. The potentials have no explicit long-range electrostatics. PET-MAD's energies favour large dipoles more than r²SCAN's do, so it probably exaggerates differences between layers. The slab's free faces can set its gap. The melt's height is fixed by an assumed volume for each oxide, which the added thickness mostly repeats.", "note": "This is one small glass. Its step scatters from glass to glass by 0.6 to 1.2 V, depending on the layer, so only the mean of many is a prediction. A state's shares are as the DFT code divides it among the atoms, and another division would give other shares.", "zero_of_the_shifts": "The blank only adds HfO₂ to HfO₂, which should shift nothing, yet its vacuum step lies 0.26 ± 0.05 V from that of the stack with no layer, for an unknown cause. So the zero of these shifts is unsure by about that much, and those from the blank were mostly more negative than the measured ones.", "threshold_shift_of_all_cells_V": {"mean": -0.823, "standard_error": 0.08, "cells": 124, "mean_from_the_stack_with_no_layer": -0.56}, "r2SCAN": {"vacuum_step_hafnia_less_silica_eV": -0.117, "slab_gap_eV": 3.625, "highest_filled_state_shares": {"Si": 0.02, "O": 0.65, "Hf": 0.02, "Y": 0.02, "Tl": 0.3}, "lowest_empty_state_shares": {"Si": 0.01, "O": 0.32, "Hf": 0.02, "Y": 0.06, "Tl": 0.59}, "threshold_shift_V": -1.965, "largest_force_left_eV_per_angstrom": 0.099, "dopants": {"Tl": {"effective_coordination_number": 4.05, "oxygen_bond_angstrom": 2.682, "share_of_its_oxygens_on_Si": 0.75, "share_of_its_oxygens_on_Hf": 0.38}, "Y": {"effective_coordination_number": 4.97, "oxygen_bond_angstrom": 2.244, "share_of_its_oxygens_on_Si": 0.44, "share_of_its_oxygens_on_Hf": 0.67}}, "Si_O_Si_bridges": 43, "oxygens_on_one_Si": 10, "O_O_bonds": 0}, "structure_from_the_learned_potentials": {"cell_angstrom": [10.5, 10.5, 29.0], "elements": "Si Si Si O O Si O Si O O O O O Si O Si O Si O O O Si O O Si O O O O O Si Si Si O Si Si O Si O O O O Si O Si O O O O O Si Si O O O Si Si O O O Si O O Si O O O O O O O O Hf O O O Hf O O O O O O O O O O O Hf Hf O O O O Hf O Hf Hf Hf Hf Hf O O O O Hf O Hf O Hf Hf O O O O Hf O O Hf O Hf Hf Hf O O Hf Hf O Hf Hf O O O O Hf O O O O O O O O O Y O Tl Y Y Tl O O O O Tl Y O Tl O O", "tags": "1000001001111010101000100000111111001100000110100011111111101111011010001222122122122221111112211121212112121222112111222112211122122121112212211111111111111111", "positions_angstrom": [[4.803, 5.843, 14.881], [4.351, 6.326, 8.817], [2.448, 8.462, 7.968], [2.838, 4.144, 6.128], [7.627, 9.33, 5.27], [5.653, 1.527, 7.718], [2.56, 2.212, 8.631], [7.677, 0.293, 5.965], [6.146, 0.677, 6.398], [1.116, 5.411, 12.723], [8.297, 7.206, 12.382], [4.21, 6.284, 10.493], [5.852, 7.967, 11.868], [7.079, 5.138, 6.071], [7.895, 9.664, 11.495], [1.261, 4.443, 6.378], [1.393, 4.242, 10.437], [0.442, 7.311, 6.319], [4.87, 0.958, 9.033], [1.574, 8.473, 6.585], [0.241, 3.421, 5.577], [9.214, 2.897, 5.893], [9.276, 4.853, 11.526], [8.537, 1.519, 5.234], [8.112, 7.9, 5.901], [5.745, 7.101, 8.659], [7.882, 7.853, 7.521], [10.353, 6.924, 7.77], [0.427, 2.061, 9.812], [10.474, 10.386, 11.283], [0.031, 7.64, 9.241], [9.089, 10.046, 10.483], [8.064, 5.926, 11.378], [0.241, 6.617, 10.47], [7.291, 6.694, 8.511], [4.309, 4.074, 6.807], [6.524, 5.429, 11.626], [7.278, 8.532, 12.479], [3.362, 9.729, 8.316], [4.557, 2.524, 7.119], [8.149, 4.062, 5.509], [8.451, 0.153, 7.383], [8.473, 1.536, 8.251], [9.42, 8.773, 9.551], [3.263, 0.729, 9.081], [7.405, 5.312, 7.662], [1.433, 8.438, 9.213], [3.285, 7.091, 7.883], [7.002, 2.208, 8.321], [9.685, 7.836, 5.466], [5.226, 6.455, 11.794], [0.402, 5.231, 11.311], [8.088, 6.507, 9.867], [9.512, 1.054, 16.437], [7.474, 2.046, 15.347], [1.023, 1.076, 10.981], [0.841, 1.715, 13.94], [8.691, 0.913, 9.729], [1.235, 1.905, 12.348], [4.376, 4.826, 8.241], [9.057, 2.408, 15.544], [4.482, 6.154, 13.221], [1.707, 2.781, 14.785], [1.348, 3.242, 9.131], [0.984, 4.418, 7.998], [2.485, 0.497, 10.496], [1.128, 0.198, 14.364], [9.368, 2.627, 7.491], [7.146, 9.087, 13.961], [7.318, 6.586, 5.336], [1.026, 5.926, 5.74], [5.529, 4.662, 5.881], [1.419, 9.87, 19.61], [3.851, 6.323, 21.943], [6.338, 1.077, 23.702], [3.851, 9.822, 21.945], [6.664, 2.811, 19.653], [6.38, 6.323, 21.746], [1.133, 6.319, 21.767], [2.55, 4.577, 19.981], [6.337, 4.574, 23.7], [3.539, 1.069, 23.763], [5.206, 1.1, 19.788], [8.778, 8.071, 23.766], [1.093, 4.57, 23.723], [6.338, 8.079, 23.696], [9.107, 2.816, 21.951], [7.702, 1.01, 20.034], [6.325, 9.76, 19.552], [3.69, 7.769, 17.468], [5.321, 8.05, 20.183], [10.459, 4.625, 20.113], [5.129, 6.296, 18.197], [6.38, 9.83, 21.742], [2.39, 6.32, 23.346], [7.737, 8.154, 19.569], [1.364, 6.315, 19.589], [9.214, 4.522, 18.454], [10.225, 1.068, 22.246], [9.084, 0.996, 18.598], [7.631, 9.821, 23.33], [2.447, 8.096, 19.217], [1.134, 9.821, 21.765], [2.886, 2.95, 17.918], [2.6, 5.872, 17.781], [2.389, 2.819, 23.346], [0.32, 3.088, 18.113], [10.222, 4.568, 22.248], [9.507, 3.872, 16.117], [7.631, 6.321, 23.333], [2.39, 9.82, 23.347], [9.107, 9.819, 21.949], [7.734, 4.592, 19.878], [5.485, 3.186, 17.966], [6.382, 2.819, 21.743], [1.505, 2.797, 19.701], [0.029, 6.205, 18.021], [0.014, 1.152, 20.081], [7.63, 2.817, 23.332], [3.538, 8.07, 23.762], [4.969, 4.573, 22.227], [4.04, 4.599, 18.568], [6.589, 6.398, 19.605], [1.135, 2.814, 21.764], [3.853, 2.822, 21.947], [9.256, 7.866, 18.271], [3.904, 0.976, 18.052], [3.78, 4.668, 15.47], [4.968, 8.074, 22.224], [4.97, 1.072, 22.226], [2.303, 8.276, 16.149], [1.094, 8.072, 23.723], [8.777, 4.567, 23.764], [0.005, 7.916, 20.068], [10.223, 8.07, 22.248], [5.258, 4.537, 20.159], [2.575, 1.076, 19.884], [10.297, 9.758, 18.363], [1.094, 1.072, 23.723], [8.78, 1.067, 23.765], [7.543, 10.199, 17.896], [9.108, 6.32, 21.954], [3.537, 4.572, 23.761], [2.191, 10.497, 17.725], [5.56, 3.037, 15.807], [4.779, 9.518, 18.049], [3.129, 3.786, 12.74], [0.749, 9.757, 16.252], [7.722, 10.155, 15.762], [8.431, 6.083, 15.107], [9.761, 2.121, 14.094], [8.011, 6.199, 17.963], [9.241, 8.591, 16.323], [8.154, 2.758, 18.205], [3.903, 9.614, 14.429], [1.544, 4.083, 16.451], [4.71, 7.237, 15.68], [0.723, 7.601, 13.549], [4.598, 1.146, 16.173], [6.218, 5.048, 14.947]]}, "structure_after_r2SCAN": {"cell_angstrom": [10.5, 10.5, 29.0], "elements": "Si Si Si O O Si O Si O O O O O Si O Si O Si O O O Si O O Si O O O O O Si Si Si O Si Si O Si O O O O Si O Si O O O O O Si Si O O O Si Si O O O Si O O Si O O O O O O O O Hf O O O Hf O O O O O O O O O O O Hf Hf O O O O Hf O Hf Hf Hf Hf Hf O O O O Hf O Hf O Hf Hf O O O O Hf O O Hf O Hf Hf Hf O O Hf Hf O Hf Hf O O O O Hf O O O O O O O O O Y O Tl Y Y Tl O O O O Tl Y O Tl O O", "tags": "1000001001111010101000100000111111001100000110100011111111101111011010001222122122122221111112211121212112121222112111222112211122122121112212211111111111111111", "positions_angstrom": [[4.877, 5.849, 14.798], [4.351, 6.326, 8.817], [2.448, 8.462, 7.968], [2.838, 4.144, 6.128], [7.627, 9.33, 5.27], [5.653, 1.527, 7.718], [2.583, 2.219, 8.627], [7.677, 0.293, 5.965], [6.146, 0.677, 6.398], [1.119, 5.354, 12.715], [8.296, 7.19, 12.339], [4.188, 6.273, 10.471], [5.867, 7.946, 11.762], [7.079, 5.138, 6.071], [7.9, 9.657, 11.484], [1.261, 4.443, 6.378], [1.378, 4.213, 10.423], [0.442, 7.311, 6.319], [4.879, 0.95, 9.03], [1.574, 8.473, 6.585], [0.241, 3.421, 5.577], [9.214, 2.897, 5.893], [9.271, 4.822, 11.481], [8.537, 1.519, 5.234], [8.112, 7.9, 5.901], [5.745, 7.101, 8.659], [7.882, 7.853, 7.521], [10.353, 6.924, 7.77], [0.426, 2.023, 9.734], [10.478, 10.392, 11.263], [0.036, 7.625, 9.251], [9.091, 10.042, 10.479], [8.069, 5.906, 11.348], [0.261, 6.6, 10.468], [7.291, 6.694, 8.511], [4.309, 4.074, 6.807], [6.524, 5.408, 11.557], [7.268, 8.498, 12.428], [3.362, 9.729, 8.316], [4.557, 2.524, 7.119], [8.149, 4.062, 5.509], [8.451, 0.153, 7.383], [8.473, 1.536, 8.251], [9.433, 8.772, 9.545], [3.271, 0.728, 9.07], [7.405, 5.312, 7.662], [1.439, 8.426, 9.212], [3.285, 7.091, 7.883], [7.002, 2.208, 8.321], [9.685, 7.836, 5.466], [5.237, 6.439, 11.742], [0.397, 5.204, 11.308], [8.116, 6.508, 9.842], [9.592, 1.044, 16.279], [7.532, 2.001, 15.192], [1.027, 1.068, 10.928], [0.9, 1.742, 13.831], [8.681, 0.907, 9.722], [1.278, 1.95, 12.242], [4.376, 4.826, 8.241], [9.105, 2.389, 15.398], [4.495, 6.148, 13.156], [1.761, 2.82, 14.656], [1.351, 3.232, 9.118], [0.984, 4.418, 7.998], [2.484, 0.469, 10.465], [1.224, 0.229, 14.235], [9.368, 2.627, 7.491], [7.083, 9.029, 13.907], [7.318, 6.586, 5.336], [1.026, 5.926, 5.74], [5.529, 4.662, 5.881], [1.499, 9.868, 19.441], [3.925, 6.3, 21.758], [6.412, 1.053, 23.517], [3.925, 9.799, 21.76], [6.728, 2.788, 19.474], [6.455, 6.3, 21.56], [1.208, 6.296, 21.581], [2.624, 4.561, 19.803], [6.412, 4.551, 23.514], [3.613, 1.046, 23.578], [5.283, 1.088, 19.602], [8.852, 8.047, 23.58], [1.167, 4.546, 23.537], [6.412, 8.056, 23.51], [9.182, 2.793, 21.766], [7.78, 0.983, 19.871], [6.395, 9.735, 19.38], [3.755, 7.768, 17.326], [5.387, 8.028, 19.988], [10.529, 4.612, 19.927], [5.189, 6.283, 18.025], [6.454, 9.807, 21.556], [2.464, 6.297, 23.161], [7.804, 8.137, 19.386], [1.425, 6.29, 19.412], [9.266, 4.504, 18.285], [10.3, 1.044, 22.06], [9.153, 0.971, 18.444], [7.705, 9.798, 23.145], [2.504, 8.087, 19.058], [1.209, 9.798, 21.58], [2.941, 2.929, 17.756], [2.657, 5.874, 17.624], [2.464, 2.795, 23.16], [0.384, 3.084, 17.944], [10.297, 4.544, 22.063], [9.54, 3.854, 15.962], [7.705, 6.297, 23.147], [2.464, 9.797, 23.161], [9.182, 9.796, 21.764], [7.802, 4.57, 19.698], [5.54, 3.145, 17.782], [6.457, 2.796, 21.558], [1.582, 2.78, 19.523], [0.093, 6.175, 17.82], [0.1, 1.139, 19.896], [7.705, 2.794, 23.147], [3.612, 8.047, 23.577], [5.043, 4.549, 22.041], [4.107, 4.581, 18.384], [6.656, 6.379, 19.424], [1.209, 2.791, 21.578], [3.928, 2.798, 21.762], [9.327, 7.849, 18.104], [3.976, 0.972, 17.889], [3.861, 4.672, 15.39], [5.042, 8.051, 22.039], [5.045, 1.049, 22.04], [2.37, 8.266, 15.982], [1.168, 8.048, 23.538], [8.851, 4.544, 23.578], [0.057, 7.874, 19.878], [10.298, 8.047, 22.063], [5.328, 4.505, 19.965], [2.665, 1.059, 19.72], [10.366, 9.734, 18.204], [1.169, 1.049, 23.538], [8.855, 1.044, 23.579], [7.616, 10.167, 17.731], [9.182, 6.296, 21.768], [3.611, 4.548, 23.576], [2.256, 10.496, 17.558], [5.636, 3.023, 15.627], [4.839, 9.521, 17.882], [3.174, 3.783, 12.683], [0.817, 9.751, 16.102], [7.795, 10.139, 15.62], [8.54, 6.096, 14.993], [9.817, 2.117, 13.949], [8.068, 6.185, 17.785], [9.327, 8.581, 16.146], [8.221, 2.726, 18.04], [4.001, 9.76, 14.334], [1.583, 4.123, 16.329], [4.789, 7.257, 15.559], [1.076, 7.652, 13.438], [4.649, 1.144, 15.986], [6.294, 5.062, 14.826]]}, "run_times": ["melt and quench of 2 cells with the learned potential PET-MAD, 64 runs (160 atoms): 2,143 to 5,660 s each on 4 vCPUs (AMD EPYC, Intel Xeon).", "r²SCAN relaxation, 124 runs (160 atoms): 97 to 1,588 s each on 16 vCPUs (AMD EPYC, Intel Xeon).", "HSE06 single point, 4 runs (160 atoms): 531 to 1,010 s each on 16 vCPUs (AMD EPYC, Intel Xeon)."]}